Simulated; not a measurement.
{"formula": "Zr2BiP", "space_group": "P6_3/mmc", "property": "electric field gradients and quadrupole couplings", "method": {"name": "r²SCAN", "program": "dft", "known_error": "In our tests on 74 crystals, 83 quadrupole couplings of various elements lay typically 10% from the measured ones, and within 25% four times in five, though small ones can be far off."}, "notes": ["The gradients are for atoms at rest. Vzz is the tensor's principal value of largest size. A coupling is the size of eQVzz/h, for the isotope's tabulated quadrupole moment Q (Stone, IAEA, INDC(NDS)-0833, 2021, and for Bi arXiv:2503.19488). The gradients are calculated with harder PAW data than usual, which can change the gradients at elements other than Bi by about a tenth.", "Spin–orbit coupling is left out, which can move the gradients at and beside Bi. In our tests it moved some heavy elements' by next to nothing, and Bi's in Bi₂Se₃ by over half."], "caution": "Some of these results are doubtful; see the notes after them.", "values": {"sites": {"Zr": {"Vzz_1e21_V_per_m2": -1.41, "asymmetry": 0.0, "isotope": "91Zr", "quadrupole_coupling_size_MHz": 6.01, "highest_NQR_line_MHz": 1.8}, "Bi": {"Vzz_1e21_V_per_m2": -16.2, "asymmetry": 0.0, "Vzz_axis": "along c", "isotope": "209Bi", "quadrupole_coupling_size_MHz": 165, "highest_NQR_line_MHz": 27.6}, "P": {"Vzz_1e21_V_per_m2": 0.31, "asymmetry": 0.0}}}, "structure": {"cell": {"a": 3.869, "c": 13.579}, "sites": [["Zr", "4f", "1/3", "2/3", 0.5988], ["Bi", "2c", "1/3", "2/3", 0.25], ["P", "2a", 0, 0, 0]], "relaxed_in": "r²SCAN", "starting_structure": "a calculated one from the Alexandria database"}, "ground_state": {"method": "r²SCAN", "program": "dft", "energy_above_hull_meV_per_atom": 0, "magnetic_order": "none"}, "notes_on_the_results": {"notes": ["By Löwdin's projections, Bi's p orbital along the axis of Vzz holds 1.28 electrons, and the two across it 1.20 each on average. These counts move charge from anions to cations, so they compare only between sites with like neighbours, and to about 0.03 electron. In our tests an imbalance of under 0.2 electron followed the gradient poorly.", "At Zr and P, a coarser mesh of k-points may change the gradient by up to a quarter, or by 0.04 × 10²¹ V/m² where it is small."]}, "run_times": {"this_property": ["r²SCAN single point with electric field gradients (8 atoms, 2,646 k-points, 800 eV cutoff): 20 s on 16 vCPUs (AMD EPYC).", "r²SCAN single point with electric field gradients (8 atoms, 1,445 k-points, 800 eV cutoff): 34 s on 4 vCPUs (AMD EPYC).", "r²SCAN single point (8 atoms, 676 k-points): 15 s on 4 vCPUs (AMD EPYC).", "Together these used 8.6 vCPU-minutes."]}}